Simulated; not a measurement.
{"formula": "La6FeIn2", "space_group": "I4/mmm", "property": "relaxed structure and formation energy", "method": {"name": "r²SCAN", "program": "dft", "known_error": "On alloys and other crystals with few anions or none in our tests, it missed measured formation enthalpies by 0.05 eV per atom and volumes by 1.5% on average. Its competing phases and elements may have used any of our builds. Put on one zero, their energies agreed within 0.13 meV per atom in nine of ten, but about one magnetic run in fifty ended in another state."}, "notes": ["A learned potential took the relaxation's first steps, and DFT finished it. No distortion of lower symmetry was looked for, except any that an order of spins or orbitals brings, so the crystal may be unstable against one.", "The hull is built from a list of measured and predicted phases of these elements, in the same method. Most of those were relaxed by a learned potential and then loosely by DFT, which in a few left the potential's cell as it was.", "In our tests the cohesive energies of 22 transition metals missed by 0.4 eV per atom on average, and a compound carries its elements' errors in proportion.", "The states at the Fermi level are averaged over about 0.1 eV.", "A label such as La1 counts that element's sites, in the structure's order.", "The formation energy is relative to double hcp La, ferromagnetic bcc Fe and tetragonal In.", "Our list of phases has no other structure of this formula, so none was compared.", "r²SCAN puts the magnetic metals Cr, Fe and Co too low in energy beside many of their compounds, so one that has been made can seem unstable, most of all where that element is among its competing phases. In our tests, the formation energies of CoSb, Co₂P, Zr₂Co, HfCo₂, FeGe, FeSi and Cr₃Si lay about 0.1 to 0.2 eV per atom above measured ones, but those of Pt's alloys with Cr or Fe (CrPt₃, FePt, FePt₃ and Fe₃Pt) lay about as far below."], "values": {"formation_energy_eV_per_atom": -0.294, "energy_above_hull_meV_per_atom": 54, "cohesive_energy_eV_per_atom": 3.97, "band_gap_eV": 0.0, "states_at_fermi_level_per_eV_per_atom": 0.74, "unenhanced_sommerfeld_coefficient_mJ_per_K2_per_mol_of_atoms": 1.74, "density_g_per_cm3": 6.53, "volume_Å3_per_atom": 31.63, "magnetic_order": "none", "dimensions_of_bonding": 3, "is_polar": false, "nearest_neighbours_Å": {"La–Fe": 2.51, "La–In": 3.67}, "neighbours": {"La1": "1 Fe at 2.83 Å, 8 La (4 at 3.64 and 4 at 3.78 Å) and 4 In at 3.67 Å", "La2": "1 Fe at 2.51 Å, 8 La at 3.55 to 3.79 Å and 4 In at 3.71 Å", "Fe": "6 La (4 at 2.51 and 2 at 2.83 Å) [octahedron, uneven bonds]", "In": "12 La (4 at 3.67 and 8 at 3.71 Å) [cuboctahedron]"}, "lowest_mixture_of_other_formulas": [{"formula": "La3In", "space_group": "P6_3/mmc", "share_of_atoms": 0.889, "formation_energy_eV_per_atom": -0.392, "structure_is_by_analogy": true}, {"formula": "Fe", "share_of_atoms": 0.111}], "energy_above_that_mixture_meV_per_atom": 54}, "structure": {"cell": {"a": 7.333, "c": 10.588}, "sites": [["La", "4e", 0, 0, 0.2674], ["La", "8h", 0.2418, 0.2418, 0], ["Fe", "2a", 0, 0, 0], ["In", "4d", 0, 0.5, 0.25]], "relaxed_in": "r²SCAN", "before_relaxation": {"source": "a calculated one from the Alexandria database", "space_group": "C2/m", "cell": {"a": 12.814, "b": 7.355, "c": 7.357, "beta": 124.93}, "sites": [["La", "4i", 0.2617, 0, 0.2697], ["La", "8j", 0.0037, 0.2467, 0.7571], ["Fe", "2a", 0, 0, 0], ["In", "4i", 0.2501, 0, 0.7489]]}}, "notes_on_the_results": {"notes": ["The crystal's relaxation began in space group C2/m with 9 atoms in the primitive cell, and ended within 0.03 Å of the higher symmetry of space group I4/mmm.", "The La₃In in the mixture lies 6 meV per atom below a measured form, which is in space group Pm-3m (COD 1538828).", "No lower state came from starting with parallel or opposed spins."]}, "run_times": {"relaxation_and_ground_state": ["The learned potential PET-OMat, first guess at the structure, which DFT may not use (9 atoms): 8 s on 4 vCPUs (Intel Xeon).", "r²SCAN single point, 12 runs (9 atoms): from 12 s (200 k-points, light settings) to 62 s (5×5×5 k-mesh, spin-polarised, light settings) on 4 vCPUs (AMD EPYC), summing to 6.1 min.", "r²SCAN single point, 6 runs (spin-polarised, light settings): from 13 s (18 atoms, 100 k-points) to 30 s (9 atoms, 200 k-points) on 16 vCPUs (AMD EPYC), summing to 1.9 min.", "r²SCAN relaxation, 2 runs (9 atoms): 14 s (7×7×7 k-mesh, 4 steps) and 23 s (5×5×5 k-mesh, 9 steps) on 16 vCPUs (AMD EPYC).", "r²SCAN single point with band energies (9 atoms, 200 k-points, bands at 94 k-points): 13 s on 16 vCPUs (AMD EPYC).", "Together these used 69 vCPU-minutes."]}}